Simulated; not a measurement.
{"formula": "Zr8Co2Ru", "space_group": "C2/m", "property": "Bader charges", "method": {"name": "r²SCAN, with Bader's analysis of the density", "program": "our DFT code", "known_error": "In our tests on over 100 crystals, our DFT code's and VASP's mean charges of an element differed by 0.01 e in the median, and by about 0.3 e at most, in perchlorates, where our DFT code's match a calculation with all the electrons."}, "notes": ["Sites are numbered by element in the order of the structure's list, and are given only where an element's atoms differ by 0.05 e or more.", "A Bader charge is not an oxidation state: in a salt it's usually smaller, and in an alloy it also counts how the atoms share the space.", "Our own script averages the atoms' charges, and gives any maximum of the density on a bond between two like atoms of a non-metal or metalloid to those atoms.", "Electrons between the atoms, as in an electride, count as an atom's unless the density has a maximum there.", "The remaining notes are on the crystal's structure and ground state.", "r²SCAN puts the magnetic metals Cr, Fe and Co too low in energy beside many of their compounds, so one that has been made can seem unstable, most of all where that element is among its competing phases."], "values": {"mean_charges_e": {"Zr": 0.87, "Co": -2.16, "Ru": -2.61}, "charges_of_unlike_sites_e": {"Zr1": 0.76, "Zr2": 1.03, "Zr3": 0.71, "Zr4": 0.99}, "mean_basin_volumes_Å3": {"Zr": 17.8, "Co": 22.2, "Ru": 29.7}, "electrons_outside_the_atoms_per_formula_unit": 0.06}, "structure": {"cell": {"a": 16.52, "b": 4.658, "c": 6.002, "beta": 109.86}, "sites": [["Zr", "4i", 0.0922, 0, 0.4763], ["Zr", "4i", 0.1766, 0, 0.0116], ["Zr", "4i", 0.3017, 0, 0.6554], ["Zr", "4i", 0.4682, 0, 0.2204], ["Co", "4i", 0.3296, 0, 0.2618], ["Ru", "2a", 0, 0, 0]], "relaxed_in": "r²SCAN", "starting_structure": "a calculated one from the Alexandria database"}, "ground_state": {"method": "r²SCAN", "program": "our DFT code", "energy_above_hull_meV_per_atom": 73, "magnetic_order": "none"}, "notes_on_the_results": {"notes": ["The density has maxima away from the nuclei, whose 0.06 electrons per formula unit belong to no atom."]}, "run_times": {"this_property": ["Our DFT code, r²SCAN single point with Bader charges (11 atoms, 432 k-points): 20 s on 16 vCPUs (Intel Xeon)."]}}